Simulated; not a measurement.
{"formula": "Pb3Zn3WO6(PO4)2", "space_group": "P321", "property": "elastic stiffness", "method": {"name": "r²SCAN, from the stresses under strains of about 1% with the atoms relaxed, at 0 K", "program": "dft", "known_error": "In our tests of r²SCAN on semiconductors and insulators without moments, the bulk modulus was typically 6% from the measured one (167 crystals), and the shear modulus 4%, mostly too high (57)."}, "notes": ["The constants are the independent ones, in Voigt's notation, with x along a and y in the plane of a and b.", "The first three moduli are a polycrystal's, as Hill's means of Reuss's and Voigt's bounds, and they give the sound speeds and the Debye temperature. The hydrostatic bulk modulus is a single crystal's, in the limit of zero pressure. The minimum conductivity is Cahill's estimate of what vibrations alone would carry in the same solid fully disordered, at high temperature, and isn't the crystal's.", "An elastically stable crystal can still have unstable vibrations.", "The values leave out spin–orbit coupling.", "The remaining notes are on the crystal's structure and ground state.", "In a wide-gap oxide of Ti, V, Nb, Ta, Mo or W, the gap in r²SCAN is typically 0 to 15% below the measured edge of absorption, by our tests.", "With spin–orbit coupling a gap in r²SCAN is usually too narrow, so it needn't be nearer the real one than the gap without."], "structure": {"cell": {"a": 8.413, "c": 5.159}, "sites": [["Pb", "3e", 0.4042, 0, 0], ["Zn", "3f", 0.7481, 0, 0.5], ["W", "1a", 0, 0, 0], ["P", "2d", "1/3", "2/3", 0.5523], ["O", "2d", "1/3", "2/3", 0.2574], ["O", "6g", 0.0901, 0.2145, 0.2143], ["O", "6g", 0.1963, 0.7207, 0.6683]], "relaxed_in": "r²SCAN", "starting_structure": "a measured one from the Crystallography Open Database"}, "values": {"bulk_modulus_GPa": 84.6, "shear_modulus_GPa": 31.5, "young_modulus_GPa": 84.1, "poisson_ratio": 0.33, "elastically_stable": true, "elastic_constants_GPa": {"C11": 122, "C12": 57.8, "C13": 65.8, "C33": 141, "C44": 30.1, "C14": 0.1}, "density_g_per_cm3": 6.76, "hydrostatic_bulk_modulus_GPa": 84.2, "bulk_modulus_bounds_GPa": [84.2, 85.0], "shear_modulus_bounds_GPa": [31.5, 31.6], "universal_anisotropy_index": 0.03, "bulk_over_shear_modulus": 2.68, "young_moduli_along_x_y_z_GPa": [83.6, 83.6, 93.3], "linear_compressibilities_along_x_y_z_per_TPa": [4.5, 4.5, 2.89], "longitudinal_sound_speed_km_per_s": 4.33, "transverse_sound_speed_km_per_s": 2.16, "mean_sound_speed_km_per_s": 2.42, "debye_temperature_K": 301, "minimum_lattice_thermal_conductivity_W_per_m_K": 0.84}, "ground_state": {"method": "r²SCAN", "program": "dft", "energy_above_hull_meV_per_atom": 0, "magnetic_order": "none"}, "run_times": {"this_property": ["r²SCAN relaxation in a fixed cell for the elastic constants, 5 runs (23 atoms, 72 k-points): from 29 s (2 steps) to 57 s (7 steps) on 16 vCPUs (AMD EPYC), summing to 3.8 min."]}}